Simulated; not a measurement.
{"formula": "Ca2PdZn4Ga3", "space_group": "P-4m2", "property": "electric field gradients and quadrupole couplings", "method": {"name": "r²SCAN", "program": "dft", "known_error": "In our tests on 74 crystals, 83 quadrupole couplings of various elements lay typically 10% from the measured ones, and within 25% four times in five, though small ones can be far off."}, "caution": "Some of these results are doubtful; see the notes after them.", "structure": {"cell": {"a": 4.219, "c": 10.541}, "sites": [["Ca", "2g", 0, 0.5, 0.248], ["Pd", "1a", 0, 0, 0], ["Zn", "1c", 0.5, 0.5, 0.5], ["Zn", "1d", 0, 0, 0.5], ["Zn", "2g", 0, 0.5, 0.869], ["Ga", "1b", 0.5, 0.5, 0], ["Ga", "2g", 0, 0.5, 0.636]], "relaxed_in": "r²SCAN", "starting_structure": "a calculated one from the Alexandria database"}, "values": {"sites": null}, "ground_state": {"method": "r²SCAN", "program": "dft", "energy_above_hull_meV_per_atom": 52, "magnetic_order": "none"}, "notes_on_the_results": {"notes": ["The gradients are for atoms at rest. Vzz is the tensor's principal value of largest size, in 10²¹ V/m², and η its asymmetry. C_Q is the size of eQVzz/h, for ⁶⁹Ga, which has spin 3/2 and Q = +171 mb (Stone, IAEA, INDC(NDS)-0833, 2021). A site's number counts its element's sites in the structure's order. None is given as a value, since a gradient at Ga didn't settle.", "At Ga1, Vzz = −0.79 along c and η = 0, so ⁶⁹Ga has C_Q = 3.25 MHz and its NQR line at 1.63 MHz. A coarser mesh of k-points changes it by 19%.", "The gradient at Ga2 didn't settle, since its Vzz of about −0.31 changes by 0.11 on a coarser mesh of k-points.", "By Löwdin's projections, Ga1's p orbital along the axis of Vzz holds 1.02 electrons, and the two across it 0.99 each on average. These counts move charge from anions to cations, so they compare only between sites with like neighbours, and to about 0.03 electron. In our tests an imbalance of under 0.2 electron followed the gradient poorly.", "Vzz at other sites: Ca +0.57, Pd +5.97, Zn1 −1.91, Zn2 −1.43, Zn3 −1.40.", "At another element's site that isn't called unsure, a coarser mesh of k-points may change the gradient by up to a quarter, or by 0.04 × 10²¹ V/m² where it is small."]}, "run_times": {"this_property": ["r²SCAN single point with electric field gradients (10 atoms, 2,250 k-points): 32 s on 16 vCPUs (AMD EPYC).", "r²SCAN single point with electric field gradients (10 atoms, 968 k-points): 48 s on 4 vCPUs (AMD EPYC).", "r²SCAN single point (10 atoms, 486 k-points): 40 s on 4 vCPUs (AMD EPYC).", "Together these used 14 vCPU-minutes."]}}